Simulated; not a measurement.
{"formula": "RaCrS2", "space_group": "P4/nmm", "property": "magnetocrystalline anisotropy and orbital moments", "method": {"name": "r²SCAN with spin–orbit coupling, in the projected form, by second variation, summed by tetrahedra", "program": "dft", "known_error": "On 20 ferromagnetic metals in our tests, given their measured structures and orders, it had the measured easy direction for 16 and the anisotropy constant within a factor of two for 10, but another order can reverse its sign. r²SCAN has no unique form for spins that can tilt. On 60 random magnets with small cells, in the DFT code but with smearing, older PAW data and coarser k-meshes, the spin–orbit part in its multicollinear form, which we trust less, differed from the projected form's by a median of 21%, and had the other sign for 6. In the projected form, second variation came within 10% of self-consistent runs for 56 of the 58 of those that had both."}, "notes": ["These values belong to the calculated collinear order, which may well not be the real one, and another order would have others.", "With so heavy an element, second variation can be a third off a self-consistent result.", "The anisotropy is for 0 K, and includes the dipolar energy. We haven't tested the orbital moments against measurements.", "An element's sites are numbered as they come in the structure.", "The remaining notes are on the crystal's structure and ground state.", "Nearly all the compounds of Ra from which the hull is built are copies of like elements' compounds, so a missing competing phase is likelier than usual.", "r²SCAN+rVV10 can give a metal moments that are too large, or that the real one lacks, and can choose the wrong order."], "caution": "The crystal's structure or ground state is in some doubt; see the notes after the results.", "structure": {"origin_choice": 2, "cell": {"a": 4.655, "c": 9.243}, "sites": [["Ra", "2c", 0.25, 0.25, 0.3084], ["Cr", "2c", 0.25, 0.25, 0.9173], ["S", "2a", 0.75, 0.25, 0], ["S", "2c", 0.25, 0.25, 0.6545]], "relaxed_in": "r²SCAN+rVV10", "starting_structure": "a calculated one, made by putting other elements into a structure from the Materials Project or the Crystallography Open Database, with its cell estimated from like compounds, by learned potentials and a fit to DFT's volumes"}, "values": {"anisotropy_constant_MJ_per_m3": 0.36, "anisotropy_energy_meV_per_magnetic_atom": 0.23, "easy_axis": "c", "direction_is_clear_of_the_k_point_error": true, "orbital_moments_μB": {"spins along c": {"Cr": -0.022}, "spins along a": {"Cr": -0.012}}}, "ground_state": {"method": "r²SCAN+rVV10", "program": "dft", "energy_above_hull_meV_per_atom": 0, "magnetic_order": "antiferromagnetic", "kind_of_order_is_decided_in_this_method": false}, "notes_on_the_results": {"notes": ["In the calculated order, spins are parallel out to 7.52 Å, and opposed in all of the Cr–Cr pairs at 8.39 Å and in all at 9.24 Å. The real crystal's pattern can be another.", "Spin–orbit coupling is added to the collinear state by second variation. In r²SCAN the spin moments within atomic spheres are Cr ±3.33, S1 ±0.05 μB.", "The easy axis is c. Spins at right angles to it, along a, cost 0.226 meV per magnetic atom more, so K = 0.362 MJ/m³, to within about 0.003 from the k-points and how they are summed.", "In meV per magnetic atom, the energy along a less that along c is made of +0.333 from spin–orbit coupling in second variation with smearing, +0.000 from removing the smearing and −0.107 from the dipolar fields between the atoms (without a sample's shape). Half the change in each element's spin–orbit energy is Ra +0.089, Cr +0.232, S +0.007. That splits what two elements cause together equally between them, and would add up to the first part if second order were exact.", "Orbital moments are means over a site's atoms, projected on orthogonalised (Löwdin) atomic orbitals, in second variation, and positive where parallel to the atom's spin.", "The dipolar part is summed over the spin density of the run without spin–orbit coupling. It leaves out each atom's field on itself, taking an atom to be all the points that lie nearest to it. With touching spheres as the atoms, it would be −0.102 meV per magnetic atom, in place of −0.107.", "In its projected form, r²SCAN sees the spin density only along the direction that is being tested, so a tilt of the spins away from that direction has no exchange field.", "The finest k-mesh has 784 points. The directions' energies are summed on it by tetrahedra, which have no smearing but converge more slowly with the k-mesh. The density, the spin and orbital moments and the elements' shares have a Gaussian smearing of 0.1 eV. The PAW data and the cutoff, of 528 eV, are the defaults of the DFT code.", "The remaining notes are on the crystal's structure and ground state.", "The magnetic order is undecided, since the lowest states are too close to rank with confidence.", "The Cr ions lie on a symmetry axis and, by a rough count from the net moment, may have their d level partly filled, and no run started from a Jahn–Teller distortion that alternates from ion to ion. So r²SCAN+rVV10 could have missed a gap that needs such a distortion, or an order of the orbitals or charges.", "The ground state's bands, in r²SCAN+rVV10, touch or overlap only slightly, and that functional can close a real gap."]}, "run_times": {"this_property": ["r²SCAN single point (16 atoms, 98 k-points, spin-polarised): 31 s on 4 vCPUs (Intel Xeon).", "NumPy and SciPy, dipolar sum over the spin density: 16 s on 4 vCPUs (Intel Xeon).", "r²SCAN single point with force-theorem magnetic anisotropy, continued from the converged state, 2 runs (16 atoms, 98 k-points, spin-polarised): 2.5 min and 7.7 min (784-point k-mesh for the non-self-consistent bands) on 4 vCPUs (Intel Xeon).", "Together these used 44 vCPU-minutes."]}}